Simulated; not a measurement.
{"material": "amorphous Ge₂₃Te₆₆Se₁₁", "family": "selector and phase-change alloys", "design": {"base": "Te", "second": "Se", "second_percent": 11, "third": "Ge", "third_percent": 23, "fourth": null, "fourth_percent": 0}, "nominal_atomic_percent": {"Ge": 23.0, "Se": 11.0, "Te": 66.0}, "method": "One cell of this glass, which learned potentials quenched from the melt and DFT then relaxed. One cell's values scatter about the glass's. The melts were cooled under a load, which was chosen to bring six trial glasses near their measured densities. So fast a quench leaves more disorder than a real glass has, and the composition may really crystallise or unmix. VASP then calculated the cells in r²SCAN+rVV10 at one k-point, without spin. A cell counts as relaxed if no force is over 0.15 eV/Å. A learned potential proposes how the ions follow a strain or a field, and directions in which it slides are pinned. That can leave one cell's modulus a fifth too high. The moduli are Voigt's averages, an upper bound. Neighbours are counted within 0.4 Å of the sum of their covalent radii but not across four-membered rings, and their means are over the atoms. The mean bond length averages each kind of bond's median. The formation energy is from the elements' crystals and molecules, whose runs had their own cutoff and k-meshes, with no correction. The electrons' responses are plain r²SCAN's. The spectrum is of independent electrons on a finer mesh, with the empty bands raised by HSE06's shift. Tauc's line is fitted where α is 100,000 to 400,000 per cm. The index is at 1550 nm, from that spectrum alone. The index leaves out the defects' absorption, below the Tauc gap or under 0.25 eV in r²SCAN. A nearly gapless cell's index can be a fifth from the others'.", "check_against_measurements": {"summary": "Against measurements on chalcogenide films and glasses, this method's mean error, and its root-mean-square error in a change, were: density 3% low and 4% (32 cases, and 1 with no value); Young's modulus 14% low and 20% (32 cases); index 7% high and 11% (18 cases); dielectric constant κ 4% high and 24% (8 cases, and 2 with no value); Tauc gap 22% low and 29% (27 cases). Over amorphous materials of all sorts, they were 1% high and 2% for 50 bond lengths, and 1% high and 13% for 53 coordination numbers. Between like materials the Tauc gap did no better than predicting no change. There were too few cases to judge dielectric constant κ. No formation energy or thermal conductivity was compared.", "properties": {"density": {"bar": "met", "least_change_taken_as_resolved": "10%"}, "Young's modulus": {"bar": "missed, with an error in a change of 20%, against a bar of 13% and 44% for predicting no change", "least_change_taken_as_resolved": "22%"}, "refractive index": {"bar": "missed, with an error in a change of 11%, against a bar of 3.5% and 22% for predicting no change", "least_change_taken_as_resolved": "13%"}, "mean bond length": {"bar": "missed, with an error in a change of 2.7% among films, against a bar of 2% and 22% for predicting no change", "least_change_taken_as_resolved": "4%"}, "mean coordination number": {"bar": "missed, with an error in a change of 13% (15% among films), against a bar of 10% and 69% for predicting no change", "least_change_taken_as_resolved": "17%"}}, "failed": {"Tauc gap, between like materials": "an error in a change of 29%, against a bar of 9% and 24% for predicting no change"}}, "atoms_in_the_cell": {"Ge": 23, "Se": 11, "Te": 66}, "density_g_per_cm3": 5.199, "youngs_modulus_gpa": 17.267, "mean_coordination": 2.52, "mean_bond_length_angstrom": 2.637, "formation_energy_ev_per_atom": 0.031, "bulk_modulus_gpa": 13.214, "shear_modulus_gpa": 6.733, "failures": [], "structure_from_the_learned_potential": {"cubic_cell_side_angstrom": 15.026, "positions_angstrom": {"Ge": [[10.048, 8.724, 12.951], [4.634, 1.665, 0.368], [9.888, 5.76, 0.225], [1.939, 0.148, 12.917], [11.768, 1.554, 8.376], [7.528, 10.055, 1.807], [12.01, 13.67, 9.739], [1.837, 11.752, 11.032], [13.697, 10.8, 2.723], [10.297, 12.945, 0.941], [8.705, 4.446, 8.679], [3.002, 1.877, 5.383], [9.521, 14.343, 12.294], [13.46, 1.85, 1.47], [3.337, 10.648, 1.663], [9.193, 8.384, 9.125], [5.552, 14.397, 12.66], [6.111, 5.457, 5.985], [11.159, 2.514, 13.517], [6.037, 2.234, 7.701], [9.445, 10.68, 0.309], [4.658, 13.956, 6.525], [3.2, 7.721, 3.745]], "Se": [[10.23, 14.723, 8.549], [8.847, 6.678, 13.316], [10.22, 1.495, 11.596], [6.168, 1.465, 13.568], [11.249, 9.169, 15.006], [8.976, 14.447, 14.615], [4.849, 4.314, 7.668], [8.544, 10.599, 13.132], [11.177, 12.707, 11.77], [4.257, 0.719, 8.079], [3.628, 14.687, 11.295]], "Te": [[3.801, 8.276, 0.744], [5.503, 10.091, 10.24], [0.224, 9.52, 0.974], [6.528, 7.644, 1.745], [0.173, 3.638, 8.251], [11.833, 1.867, 5.812], [12.536, 7.674, 7.557], [12.787, 5.168, 3.594], [0.096, 13.453, 12.282], [13.695, 0.602, 9.907], [12.384, 4.628, 6.377], [9.045, 3.29, 14.833], [11.242, 4.051, 9.317], [7.232, 3.663, 2.514], [14.672, 6.213, 10.18], [4.03, 11.722, 7.69], [4.999, 4.887, 3.689], [0.599, 2.425, 4.011], [7.605, 1.453, 5.75], [2.579, 5.748, 11.141], [11.34, 8.468, 10.673], [7.584, 6.475, 9.879], [11.389, 2.955, 2.707], [0.692, 1.227, 6.697], [0.799, 7.009, 2.619], [7.354, 14.003, 10.817], [5.713, 5.295, 14.072], [12.902, 13.233, 5.949], [7.7, 10.42, 4.351], [14.428, 15.009, 3.006], [5.393, 11.963, 13.689], [9.405, 13.981, 3.16], [2.994, 8.458, 12.113], [3.686, 7.863, 7.927], [8.054, 10.721, 9.427], [2.933, 10.442, 4.203], [10.13, 11.832, 4.7], [12.389, 4.623, 12.598], [2.726, 14.91, 0.383], [9.174, 6.606, 2.577], [10.057, 8.453, 6.646], [12.504, 5.825, 0.03], [0.056, 11.781, 4.765], [2.04, 6.551, 6.102], [5.717, 12.045, 1.412], [8.603, 4.645, 6.039], [5.137, 4.524, 11.503], [7.635, 2.317, 9.723], [12.161, 8.8, 3.384], [12.923, 11.678, 8.303], [5.939, 8.042, 6.338], [3.171, 14.361, 4.458], [1.096, 2.606, 12.598], [12.974, 12.791, 1.048], [14.325, 7.795, 4.929], [5.705, 8.409, 12.51], [1.588, 11.85, 0.077], [5.943, 1.183, 2.562], [3.616, 4.094, 0.368], [7.219, 13.799, 6.362], [2.2, 2.833, 10.065], [0.472, 8.616, 9.06], [1.353, 12.178, 8.323], [0.367, 3.491, 1.05], [14.723, 10.077, 11.277], [12.785, 0.664, 14.307]]}}, "structure_relaxed_by_dft": {"cubic_cell_side_angstrom": 15.185, "positions_angstrom": {"Ge": [[10.2, 8.838, 13.276], [4.717, 1.846, 0.421], [10.078, 5.794, 0.19], [1.875, 0.366, 13.146], [11.819, 1.672, 8.364], [7.693, 10.081, 1.946], [11.894, 13.953, 9.78], [2.132, 12.14, 11.687], [13.876, 11.038, 2.951], [10.268, 13.203, 1.088], [8.714, 4.329, 8.874], [3.135, 1.801, 5.088], [9.557, 14.61, 12.536], [13.647, 1.732, 1.248], [3.462, 10.65, 1.733], [9.56, 8.218, 9.49], [5.501, 14.855, 13.02], [6.242, 5.238, 6.03], [11.261, 2.612, 13.446], [5.977, 2.035, 7.816], [9.534, 10.892, 0.411], [4.556, 13.948, 6.609], [2.376, 7.878, 3.399]], "Se": [[10.199, 15.084, 8.517], [8.915, 6.857, 13.607], [10.132, 1.551, 11.626], [6.229, 1.787, 13.742], [11.361, 9.367, 0.122], [9.251, 14.884, 14.887], [4.781, 4.092, 7.542], [8.754, 10.769, 13.337], [11.181, 12.996, 11.872], [4.198, 0.522, 8.211], [3.629, 15.036, 11.579]], "Te": [[3.662, 8.113, 1.074], [5.757, 10.073, 10.096], [0.068, 9.772, 1.09], [6.799, 7.632, 1.783], [0.383, 3.427, 7.927], [11.96, 1.934, 5.77], [13.131, 8.356, 7.973], [12.44, 5.019, 3.263], [0.126, 13.677, 12.633], [13.748, 0.611, 9.805], [13.037, 4.482, 5.99], [9.205, 3.366, 14.866], [11.248, 4.013, 9.453], [7.42, 3.635, 2.56], [0.236, 6.874, 9.228], [3.507, 11.837, 7.717], [5.209, 4.931, 3.666], [0.778, 2.425, 3.728], [7.656, 1.139, 6.003], [2.325, 6.302, 11.549], [11.638, 8.637, 11.093], [7.777, 6.417, 10.122], [11.475, 2.623, 2.496], [0.845, 1.091, 6.425], [0.197, 6.639, 2.629], [7.278, 13.851, 11.339], [5.627, 5.482, 13.994], [13.039, 13.39, 6.142], [8.155, 10.117, 4.497], [14.623, 15.099, 2.853], [6.183, 12.547, 13.985], [9.078, 14.031, 3.25], [3.184, 8.884, 12.359], [3.732, 7.756, 7.447], [8.391, 10.585, 9.441], [2.827, 10.332, 4.262], [10.304, 11.901, 4.551], [12.281, 4.8, 12.433], [2.867, 0.014, 0.376], [9.332, 6.635, 2.573], [10.621, 7.447, 7.233], [12.654, 5.89, 14.977], [0.024, 12.0, 5.047], [2.574, 6.215, 5.457], [5.757, 11.992, 1.692], [8.642, 4.236, 6.185], [4.723, 4.862, 11.458], [7.277, 2.443, 10.019], [12.203, 9.232, 3.87], [12.459, 11.824, 8.398], [6.297, 7.812, 6.473], [3.286, 14.36, 4.376], [0.999, 2.791, 12.689], [12.981, 13.006, 1.282], [14.242, 7.713, 5.038], [5.948, 8.603, 12.487], [1.655, 11.865, 0.231], [6.007, 1.217, 2.585], [3.692, 4.27, 0.365], [7.1, 13.601, 6.531], [2.127, 3.092, 10.149], [0.784, 9.606, 9.207], [1.463, 13.018, 9.173], [0.387, 3.377, 0.845], [0.114, 10.151, 11.818], [12.903, 0.697, 14.194]]}}, "run_times": ["melt and quench on a learned NEP in LAMMPS, and an anneal on PET-MAD-S 1.6, 6 runs (100 atoms): 944 to 1,120 s each on 4 vCPUs (AMD EPYC).", "r²SCAN+rVV10 relaxation in VASP, 6 runs (100 atoms): 787 to 1,948 s each on 16 vCPUs (AMD EPYC, Intel Xeon).", "r²SCAN response to a field in VASP, with no result, 2 runs: 118 to 10,200 s each on 16 vCPUs (AMD EPYC, Intel Xeon).", "r²SCAN+rVV10 elastic constants in VASP, 6 runs (100 atoms): 892 to 1,640 s each on 16 vCPUs (AMD EPYC).", "HSE06 levels in VASP, 4 runs (100 atoms): 229 to 335 s each on 16 vCPUs (AMD EPYC, Intel Xeon).", "r²SCAN optical spectrum in VASP, 4 runs (100 atoms): 431 to 836 s each on 16 vCPUs (AMD EPYC, Intel Xeon).", "r²SCAN response to a field in VASP, 2 runs (100 atoms): 2,555 to 3,770 s each on 16 vCPUs (AMD EPYC).", "r²SCAN+rVV10 force constants in VASP, 2 runs (100 atoms): 914 to 1,105 s each on 16 vCPUs (AMD EPYC)."]}